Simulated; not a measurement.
{"series": "Guests put into the same voids of amorphous TaC, in which only the guest changes", "guest": "V", "host": "amorphous TaC", "what": "One extra V atom, put in turn into each cell's roomiest void and the roomiest that lies 4.5 Å or more from that, and the lowest way that was found out of the place in which it comes to rest. That can be the site of a host atom, which it has pushed away. These are single hops, often uphill or with neighbours moving too, and not a path across the film.", "method": "Plane-wave PAW DFT in our DFT code, in neutral cells at the host's own lattice, with a Gaussian smearing of 0.1 eV and no vibrational terms. r²SCAN relaxed the atoms to about 0.025 eV/Å, and ran climbing-image elastic bands to 0.06, at the one k-point (¼, ¼, ¼) and without the program's default test that a top has only one unstable direction. Its energies are single points with a search for lower electronic states, on a shifted 2×2×2 mesh, with a smooth cutoff centred on 510 eV, and are extrapolated to no smearing. PBEsol and RPBE have the same structures, scaled to the host's volume in that functional, with no relaxation or search of their own, so a very low barrier can come out negative. They start from r²SCAN's state, or for a foreign guest from V to Ni afresh, with a moment on it.", "search": "The learned potential PET-MAD-S 1.6 let the guest fall, up to six times, to any lower state that it found within 2 Å or behind a barrier under 0.3 eV. It then pulled it in up to 16 directions until it rested in a well 2 Å or more away, and relaxed up to six of those paths. r²SCAN ran up to four of the lowest. From r²SCAN's start, another learned potential then made bands to up to 32 points around the guest, and r²SCAN ran up to three of the lowest. Where r²SCAN met a lower start, both searches proposed again from there, for up to six rounds in all. r²SCAN's lowest band from the last start that moves the guest 1.8 Å or more is given, with any that ends in a well preferred. In 2 of the voids a like guest's result pointed to a much lower path or site, so its path, or its whole structure with this guest in its place, was tried too, with more rounds from any lower start. ", "definitions": "The solution energy is the cell's with the guest, less the host's and that of an atom of the guest's element. Where the host relaxed to a lower state once the guest was taken out, that state is the reference (host_settled_by_eV). The barrier is the path's top over its start, and the top over the element is the sum of those two. Any settling of the glass along the path counts in its top and end. Where the guest's resting place includes the chief moves of a still lower state, which the same cell reached once a guest was taken out in another run, that one is the reference (host_settled_in_another_run_by_eV). An element's reference is its crystal, relaxed in each functional: body-centred cubic V. A rate is (kT/h) exp(−barrier/kT), with that prefactor assumed, for a guest that is already at the start. It ignores the hop back, and so is no rate of diffusion. Neighbours lie within 0.45 Å of the sum of the two covalent radii. Charges and volumes are Bader's, and are null where the program warned of unstable basins at or beside the guest, and for Be, whose charges proved erratic. Moments are Hirshfeld's, and in a host that is otherwise no magnet a small one on the cell alone may be an artefact. atoms_near lists those within 3.6 Å of the guest, by their x, y and z from it in Å. band is at the one k-point, and gives each image's distance of the guest from its start in Å, and its energy in eV. Of the other bands, an unfinished one was usually stopped as too high, so its top is no saddle, and one to no well ends under 0.05 eV below its top. band's_warnings are the program's own codes. estimated_change_at_a_relaxed_volume_eV comes from the pressures and the bulk modulus, and isn't included in any value.", "lab_check": "This missed its check. It rests on three loose measurements of Cu's activation energy, with a mark of 25% on average. The last probably includes the energy of solution, and our mean top over the element is 58% under it. We found no value that we could use for amorphous Ta–N, Ta–Si–N, Ti–Si–N, W–N or a carbide. In 32 scored cases in metallic glasses the same barrier was on average 53% off, and too low in all. So these single hops' barriers and rates shouldn't be taken for those of long-range diffusion. No solution energy was checked.", "known_errors": "Sites differ, so in nitrides and carbides a case's mean solution energy has a standard error of about 0.24 eV (34% of its typical size), and its mean barrier one of 0.23 eV (18%). In other hosts those are 0.16 eV (26%) and 0.18 eV (16%). A missed path leaves a barrier too high, and a missed site leaves a solution energy too high and usually its barrier too low. A settling of the glass that no run exposed counts as binding, and leaves a solution energy too low. The later rounds of the search lowered the first round's top by over 0.1 eV in 161 of 791 voids. In 5% of hops the motion across the top is chiefly the host's, so the barrier of the guest's own step may differ. In 15 cases, a search twice as hard from another seed moved 90 solution energies by a mean of 0.24 eV (31% of their mean size): 22 down and 14 up by over 0.1 eV, and at worst by 2.0. It moved 88 barriers by a mean of 0.29 eV (22% of their mean size): 22 down and 24 up by over 0.1 eV, and at worst by 2.5. It moved those 15 cases' mean barriers by a mean of 0.16 eV (12% of their mean size). Going from the one k-point to the mesh moved 1309 barriers of voids and vacancies by a mean of 0.05 eV (5% of their mean size), and a 3×3×3 mesh then moved 16 voids' barriers by a mean of 0.02 eV (1% of their mean size). VASP's r²SCAN, on the same structures, differed from 23 barriers by a mean of 0.005 eV (0.5% of their mean size). The test of a top's order left 13 voids' barriers unchanged, 12 of them in metallic glasses. Three more, in trial cells of nitrides, gave no comparison, as the repeat found a lower start. No larger cell was tried.", "the_host": {"cells": "3 periodic cells with no surface, chosen from four or five for a low energy and no strong Bragg peak, though so small a cell can be partly ordered or demixed. Learned potentials quenched them from the melt (NEP89, under 1 GPa, at about 800 K/ps; PET-MAD-S 1.6 at about 400 K/ps). The learned PET-MAD-S 1.6 annealed each briefly and kept whichever of 440 or more local disturbances, swaps of unlike atoms among them, lowered it, and r²SCAN relaxed it to about zero stress. Such a glass can still settle further, and a deposited film can be more porous, less pure or crystalline.", "atoms_in_a_cell": {"C": 56, "Ta": 56}, "in_r²SCAN_without_spin": {"density_g_cm3": 13.17, "one_cell's_rough_bulk_modulus_GPa": 240, "states_at_the_Fermi_level_per_eV_and_atom": 0.29, "mean_Bader_charges_e": {"C": -1.66, "Ta": 1.66}}}, "over_the_voids": {"solution_energy_eV": {"count": 6, "mean": {"r²SCAN": -1.16, "PBEsol": -1.58, "RPBE": -1.09}, "r²SCAN's_range": [0.22], "r²SCAN's_standard_error": 0.28, "methods'_agreement_beyond_0.05_eV": {"on_each_member's_sign": {"agree": 5, "disagree": 1}, "on_each_pair's_order": {"agree": 13, "disagree": 0, "too_close_to_tell": 2}}}, "barrier_eV": {"count": 6, "mean": {"r²SCAN": 1.38, "PBEsol": 1.48, "RPBE": 1.36}, "r²SCAN's_range": [0.32, 2.31], "r²SCAN's_standard_error": 0.35, "methods'_agreement_beyond_0.05_eV": {"on_each_member's_sign": {"agree": 6, "disagree": 0}, "on_each_pair's_order": {"agree": 14, "disagree": 1}}}, "top_over_the_element_eV": {"count": 6, "mean": {"r²SCAN": 0.22, "PBEsol": -0.1, "RPBE": 0.27}, "r²SCAN's_range": [-0.91, 1.02], "r²SCAN's_standard_error": 0.31, "methods'_agreement_beyond_0.05_eV": {"on_each_member's_sign": {"agree": 6, "disagree": 0}, "on_each_pair's_order": {"agree": 13, "disagree": 0, "too_close_to_tell": 2}}}}, "voids": [{"cell": 1, "took_the_site_of_a_host_atom": "Ta", "barrier_eV": {"r²SCAN": 1.95, "PBEsol": 2.2, "RPBE": 1.93}, "end_over_start_eV": {"r²SCAN": 1.8, "PBEsol": 1.98, "RPBE": 1.77}, "log10_of_the_hop's_rate_per_s": {"100 °C": {"r²SCAN": -13.5, "PBEsol": -16.9, "RPBE": -13.2, "spread": 3.7}, "400 °C": {"r²SCAN": -1.5, "PBEsol": -3.4, "RPBE": -1.3, "spread": 2.1}}, "host_settled_in_another_run_by_eV": {"r²SCAN": 0.82}, "in_r²SCAN": {"start's_distance_from_the_void_Å": 2.8, "at_the_start": {"neighbours": {"C": {"count": 4, "shortest_Å": 1.91, "mean_Å": 2.0}, "Ta": {"count": 7, "shortest_Å": 2.77, "mean_Å": 3.1}}, "charge_e": 1.44, "volume_Å³": 9.7, "moment_μB": 0.0, "atoms_near": "C 0.24 -1.62 0.98; C -1.99 0.12 0.35; C 0.59 1.38 1.38; C 0.94 -0.62 -1.71; Ta -1.46 2.13 1.00; C -2.63 -0.83 -0.52; Ta 1.59 -0.33 2.35; Ta 2.03 -2.03 -0.16; Ta -1.30 -1.08 2.50; Ta 0.27 0.84 -3.15; Ta -2.76 1.24 -1.51; Ta -0.53 -3.47 -0.42"}, "host_atoms_displaced_over_1_Å_at_the_start": {"C": 2, "Ta": 1}, "rise_in_the_cell's_pressure_on_insertion_GPa": -0.26, "estimated_change_at_a_relaxed_volume_eV": {"solution_energy": 0.01, "barrier": 0.0}, "at_the_top": {"neighbours": {"C": {"count": 3, "shortest_Å": 2.02, "mean_Å": 2.25}, "Ta": {"count": 10, "shortest_Å": 2.52, "mean_Å": 3.19}}, "charge_e": 0.96, "volume_Å³": 12.9, "moment_μB": 0.2, "cell's_moment_μB": 0.2, "atoms_near": "C -0.88 -0.49 1.76; C 1.84 -0.74 -0.75; Ta 2.18 1.19 0.45; C 1.07 2.08 -1.15; C 0.58 2.12 1.66; Ta 1.17 0.38 -2.49; Ta -1.88 1.32 -1.86; Ta 0.79 0.42 2.82; Ta -2.89 -0.38 1.18; Ta 2.78 -1.91 0.75; Ta 0.00 3.45 0.16; C -0.45 -3.03 -1.62; Ta -0.23 -2.47 2.43; Ta -1.11 -1.56 -2.95"}, "moving_most_across_the_top": "the guest", "at_the_end": {"neighbours": {"C": {"count": 4, "shortest_Å": 2.04, "mean_Å": 2.26}, "Ta": {"count": 7, "shortest_Å": 2.47, "mean_Å": 2.95}}, "charge_e": 0.93, "volume_Å³": 12.3, "moment_μB": 0.5, "cell's_moment_μB": 0.4, "moment's_size_in_each_method_μB": {"r²SCAN": 0.5, "PBEsol": 0.0, "RPBE": 0.0}}, "jump_Å": 3.23, "neighbours_left_behind": 9, "other_atoms_that_moved_over_1_Å": [], "band": [[0.0, 0.0], [0.1, -0.05], [0.7, 0.45], [1.4, 0.59], [1.7, 0.41], [1.8, 0.45], [2.1, 0.94], [2.8, 1.9], [3.2, 1.7]], "band's_warnings": ["neb_end_point"], "other_bands'_tops_eV": ["1.90", "3.16 (unfinished)", "3.41 (unfinished)"], "moved_with_spin": true, "rise_in_the_cell's_pressure_from_start_to_top_GPa": 0.15}}, {"cell": 1, "doubts": ["Some of these results are doubtful; see the notes after them."], "solution_energy_eV": {"r²SCAN": -1.39, "PBEsol": -1.8, "RPBE": -1.28}, "barrier_eV": {"r²SCAN": 0.48, "PBEsol": 0.6, "RPBE": 0.56}, "top_over_the_element_eV": {"r²SCAN": -0.91, "PBEsol": -1.2, "RPBE": -0.72}, "end_over_start_eV": {"r²SCAN": -0.36, "PBEsol": -0.21, "RPBE": -0.31}, "log10_of_the_hop's_rate_per_s": {"100 °C": {"r²SCAN": 6.5, "PBEsol": 4.8, "RPBE": 5.4, "spread": 1.7}, "400 °C": {"r²SCAN": 9.6, "PBEsol": 8.6, "RPBE": 9.0, "spread": 1.0}}, "host_settled_by_eV": {"r²SCAN": 0.81}, "in_r²SCAN": {"start's_distance_from_the_void_Å": 0.6, "at_the_start": {"neighbours": {"C": {"count": 5, "shortest_Å": 2.06, "mean_Å": 2.24}, "Ta": {"count": 10, "shortest_Å": 2.76, "mean_Å": 3.12}}, "volume_Å³": 10.0, "moment_μB": 1.0, "cell's_moment_μB": 1.2, "moment's_size_in_each_method_μB": {"r²SCAN": 1.0, "PBEsol": 0.0, "RPBE": 0.5}}, "host_atoms_displaced_over_1_Å_at_the_start": {"C": 2}, "rise_in_the_cell's_pressure_on_insertion_GPa": 0.01, "estimated_change_at_a_relaxed_volume_eV": {"solution_energy": 0.0, "barrier": 0.01}, "at_the_top": {"neighbours": {"C": {"count": 4, "shortest_Å": 2.08, "mean_Å": 2.29}, "Ta": {"count": 10, "shortest_Å": 2.73, "mean_Å": 3.15}}, "charge_e": 1.2, "volume_Å³": 10.6, "moment_μB": 1.4, "cell's_moment_μB": 1.3, "moment's_size_in_each_method_μB": {"r²SCAN": 1.4, "PBEsol": 0.0, "RPBE": 0.9}}, "moving_most_across_the_top": "the guest", "at_the_end": {"neighbours": {"C": {"count": 4, "shortest_Å": 1.89, "mean_Å": 2.02}, "Ta": {"count": 10, "shortest_Å": 2.78, "mean_Å": 3.17}}, "charge_e": 1.22, "volume_Å³": 10.3, "moment_μB": 0.0}, "jump_Å": 2.8, "neighbours_left_behind": 10, "other_atoms_that_moved_over_1_Å": ["Ta 1.8"], "band": [[0.0, 0.0], [0.1, 0.06], [0.1, 0.0], [0.1, 0.04], [0.1, 0.16], [0.6, 0.48], [1.0, 0.4], [1.1, 0.48], [1.8, 0.34], [2.4, 0.17], [2.8, -0.43]], "band's_warnings": ["neb_end_point"], "other_bands'_tops_eV": ["0.71", "1.10 (unfinished)", "2.13 (unfinished)", "3.32 (unfinished)"], "moved_with_spin": true, "rise_in_the_cell's_pressure_from_start_to_top_GPa": -0.23}, "notes_on_the_results": {"doubts": ["The host settled by 0.8 eV around this guest, so its cell is no longer quite the one that other guests met."]}}, {"cell": 2, "doubts": ["Some of these results are doubtful; see the notes after them."], "solution_energy_eV": {"r²SCAN": -1.45, "PBEsol": -1.92, "RPBE": -1.38}, "barrier_eV": {"r²SCAN": 2.09, "PBEsol": 2.11, "RPBE": 2.03}, "top_over_the_element_eV": {"r²SCAN": 0.64, "PBEsol": 0.19, "RPBE": 0.65}, "end_over_start_eV": {"r²SCAN": -1.1, "PBEsol": -0.87, "RPBE": -1.01}, "log10_of_the_hop's_rate_per_s": {"100 °C": {"r²SCAN": -15.4, "PBEsol": -15.7, "RPBE": -14.5, "spread": 1.2}, "400 °C": {"r²SCAN": -2.5, "PBEsol": -2.7, "RPBE": -2.0, "spread": 0.7}}, "in_r²SCAN": {"start's_distance_from_the_void_Å": 0.4, "at_the_start": {"neighbours": {"C": {"count": 5, "shortest_Å": 2.05, "mean_Å": 2.17}, "Ta": {"count": 11, "shortest_Å": 2.57, "mean_Å": 3.01}}, "charge_e": 1.19, "volume_Å³": 9.2, "moment_μB": 0.0}, "host_atoms_displaced_over_1_Å_at_the_start": {}, "rise_in_the_cell's_pressure_on_insertion_GPa": 0.36, "estimated_change_at_a_relaxed_volume_eV": {"solution_energy": 0.0, "barrier": -0.01}, "at_the_top": {"neighbours": {"C": {"count": 5, "shortest_Å": 2.05, "mean_Å": 2.2}, "Ta": {"count": 10, "shortest_Å": 2.51, "mean_Å": 2.96}}, "charge_e": 1.08, "volume_Å³": 9.3, "moment_μB": 0.0, "atoms_near": "C -0.20 1.92 0.69; C -0.03 -1.85 -1.02; C -0.36 -0.44 2.09; C -0.34 0.64 -2.14; C -2.34 -0.55 0.17; Ta -0.89 -2.16 0.91; Ta 1.43 -0.61 -2.19; Ta 1.56 2.24 -0.36; Ta -1.83 -0.99 -1.81; Ta -2.06 1.09 1.64; Ta 0.79 1.29 2.45; Ta 1.54 -1.48 2.32; Ta 1.78 -2.65 -0.31; Ta 3.24 0.22 0.38; C 2.73 0.98 -1.66; Ta -1.80 2.09 -2.21"}, "moving_most_across_the_top": "Ta, 2.8 Å from the guest", "at_the_end": {"neighbours": {"C": {"count": 4, "shortest_Å": 1.97, "mean_Å": 2.04}, "Ta": {"count": 9, "shortest_Å": 2.63, "mean_Å": 2.92}}, "charge_e": 1.18, "volume_Å³": 9.1, "moment_μB": 0.0}, "jump_Å": 3.03, "neighbours_left_behind": 11, "other_atoms_that_moved_over_1_Å": ["Ta 2.5", "C 1.3", "C 1.1"], "band": [[0.0, 0.0], [0.1, 0.36], [0.2, 0.81], [0.1, 2.08], [0.2, 1.27], [0.5, 0.5], [0.7, 0.59], [1.3, 1.46], [2.1, 0.43], [2.8, -0.56], [3.0, -1.13]], "other_bands'_tops_eV": ["2.61", "3.15", "5.44 (unfinished)", "7.17 (unfinished)"], "moved_with_spin": false, "rise_in_the_cell's_pressure_from_start_to_top_GPa": 0.31}, "notes_on_the_results": {"doubts": ["The motion across the top is chiefly that of other atoms, so the barrier of the hopping atom's own step may differ."]}}, {"cell": 2, "solution_energy_eV": {"r²SCAN": 0.22, "PBEsol": -0.09, "RPBE": 0.2}, "barrier_eV": {"r²SCAN": 0.32, "PBEsol": 0.16, "RPBE": 0.3}, "top_over_the_element_eV": {"r²SCAN": 0.54, "PBEsol": 0.07, "RPBE": 0.5}, "end_over_start_eV": {"r²SCAN": -2.22, "PBEsol": -2.3, "RPBE": -2.12}, "log10_of_the_hop's_rate_per_s": {"100 °C": {"r²SCAN": 8.5, "PBEsol": 10.7, "RPBE": 8.9, "spread": 2.2}, "400 °C": {"r²SCAN": 10.7, "PBEsol": 11.9, "RPBE": 10.9, "spread": 1.2}}, "in_r²SCAN": {"start's_distance_from_the_void_Å": 0.3, "at_the_start": {"neighbours": {"C": {"count": 5, "shortest_Å": 1.97, "mean_Å": 2.1}, "Ta": {"count": 8, "shortest_Å": 2.51, "mean_Å": 2.85}}, "charge_e": 1.09, "volume_Å³": 8.7, "moment_μB": 0.0}, "host_atoms_displaced_over_1_Å_at_the_start": {}, "rise_in_the_cell's_pressure_on_insertion_GPa": 2.03, "estimated_change_at_a_relaxed_volume_eV": {"solution_energy": -0.07, "barrier": 0.05}, "at_the_top": {"neighbours": {"C": {"count": 6, "shortest_Å": 1.99, "mean_Å": 2.3}, "Ta": {"count": 7, "shortest_Å": 2.45, "mean_Å": 2.75}}, "charge_e": 1.04, "volume_Å³": 9.0, "moment_μB": 0.0}, "moving_most_across_the_top": "the guest", "at_the_end": {"neighbours": {"C": {"count": 4, "shortest_Å": 1.97, "mean_Å": 2.06}, "Ta": {"count": 9, "shortest_Å": 2.59, "mean_Å": 2.87}}, "charge_e": 1.14, "volume_Å³": 9.1, "moment_μB": 0.0}, "jump_Å": 2.5, "neighbours_left_behind": 8, "other_atoms_that_moved_over_1_Å": [], "band": [[0.0, 0.0], [0.2, 0.07], [0.6, 0.36], [0.9, 0.31], [1.3, 0.23], [1.7, -0.68], [2.1, -1.59], [2.4, -2.02], [2.5, -2.18]], "other_bands'_tops_eV": ["0.36", "1.67 (unfinished)", "2.29 (unfinished)"], "moved_with_spin": false, "rise_in_the_cell's_pressure_from_start_to_top_GPa": -0.85}}, {"cell": 3, "doubts": ["Some of these results are doubtful; see the notes after them."], "solution_energy_eV": {"PBEsol": -2.19, "RPBE": -1.6}, "barrier_eV": {"PBEsol": 1.5, "RPBE": 1.19}, "top_over_the_element_eV": {"PBEsol": -0.68, "RPBE": -0.41}, "end_over_start_eV": {"r²SCAN": -0.24, "PBEsol": -0.19, "RPBE": -0.38}, "log10_of_the_hop's_rate_per_s": {"100 °C": {"r²SCAN": -2.5, "PBEsol": -7.4, "RPBE": -3.2, "spread": 4.9}, "400 °C": {"r²SCAN": 4.6, "PBEsol": 1.9, "RPBE": 4.2, "spread": 2.7}}, "in_r²SCAN": {"start's_distance_from_the_void_Å": 0.6, "at_the_start": {"neighbours": {"C": {"count": 5, "shortest_Å": 2.13, "mean_Å": 2.19}, "Ta": {"count": 11, "shortest_Å": 2.87, "mean_Å": 3.15}}, "charge_e": 1.16, "volume_Å³": 10.6, "moment_μB": 0.0}, "host_atoms_displaced_over_1_Å_at_the_start": {}, "rise_in_the_cell's_pressure_on_insertion_GPa": -0.1, "estimated_change_at_a_relaxed_volume_eV": {"solution_energy": 0.0, "barrier": -0.02}, "at_the_top": {"neighbours": {"C": {"count": 6, "shortest_Å": 2.02, "mean_Å": 2.34}, "Ta": {"count": 7, "shortest_Å": 2.7, "mean_Å": 3.16}}, "charge_e": 1.19, "volume_Å³": 11.9, "moment_μB": 1.5, "cell's_moment_μB": 1.5, "moment's_size_in_each_method_μB": {"r²SCAN": 1.5, "PBEsol": 0.7, "RPBE": 1.1}}, "moving_most_across_the_top": "the guest", "at_the_end": {"neighbours": {"C": {"count": 5, "shortest_Å": 2.03, "mean_Å": 2.17}, "Ta": {"count": 10, "shortest_Å": 2.71, "mean_Å": 3.11}}, "volume_Å³": 9.6, "moment_μB": 0.0}, "jump_Å": 3.3, "neighbours_left_behind": 10, "other_atoms_that_moved_over_1_Å": ["C 1.8", "Ta 1.3"], "band": [[0.0, 0.0], [0.1, 0.44], [0.2, 0.57], [0.3, 0.44], [0.4, 0.58], [0.5, 0.19], [1.5], [2.6, -0.36], [3.2, -1.05], [3.2, -0.89], [3.3, -0.12]], "band's_warnings": ["neb_end_point"], "other_bands'_tops_eV": ["2.28", "2.68", "2.68", "5.68 (unfinished)", "6.14 (unfinished)"], "moved_with_spin": true, "rise_in_the_cell's_pressure_from_start_to_top_GPa": 0.95}, "notes_on_the_results": {"doubts": ["Between its ends the band dips 0.9 eV below both, so the barrier isn't that of leaving the lowest state on the way."]}}, {"cell": 3, "solution_energy_eV": {"r²SCAN": -1.28, "PBEsol": -1.5, "RPBE": -1.11}, "barrier_eV": {"r²SCAN": 2.31, "PBEsol": 2.3, "RPBE": 2.12}, "top_over_the_element_eV": {"r²SCAN": 1.02, "PBEsol": 0.79, "RPBE": 1.02}, "end_over_start_eV": {"r²SCAN": 0.26, "PBEsol": 0.19, "RPBE": 0.21}, "log10_of_the_hop's_rate_per_s": {"100 °C": {"r²SCAN": -18.3, "PBEsol": -18.1, "RPBE": -15.8, "spread": 2.5}, "400 °C": {"r²SCAN": -4.1, "PBEsol": -4.0, "RPBE": -2.8, "spread": 1.3}}, "in_r²SCAN": {"start's_distance_from_the_void_Å": 0.4, "at_the_start": {"neighbours": {"C": {"count": 5, "shortest_Å": 2.04, "mean_Å": 2.17}, "Ta": {"count": 8, "shortest_Å": 2.64, "mean_Å": 2.94}}, "charge_e": 0.97, "volume_Å³": 10.2, "moment_μB": 0.0, "atoms_near": "C 1.64 -0.91 -0.80; C -1.12 -1.56 -0.83; C -1.40 -0.30 -1.58; C 1.16 1.22 1.46; C 1.45 -0.01 -1.88; Ta 0.60 -2.57 0.13; Ta -0.06 2.71 0.48; Ta -0.66 0.66 2.65; Ta 0.21 1.63 -2.38; Ta 2.69 1.05 -0.44; Ta -2.67 1.22 -0.50; Ta -2.23 -1.45 1.40; C -1.96 2.18 1.35; C 1.45 2.96 -0.97; C -1.38 2.86 -1.44; Ta 2.14 -0.19 2.79; C 2.13 -2.24 1.73; C 2.61 1.73 1.68"}, "host_atoms_displaced_over_1_Å_at_the_start": {}, "rise_in_the_cell's_pressure_on_insertion_GPa": 0.73, "estimated_change_at_a_relaxed_volume_eV": {"solution_energy": -0.01, "barrier": -0.1}, "at_the_top": {"neighbours": {"C": {"count": 5, "shortest_Å": 1.89, "mean_Å": 2.09}, "Ta": {"count": 9, "shortest_Å": 2.55, "mean_Å": 3.11}}, "charge_e": 1.13, "volume_Å³": 9.7, "moment_μB": 0.6, "cell's_moment_μB": 0.7, "moment's_size_in_each_method_μB": {"r²SCAN": 0.5, "PBEsol": 0.0, "RPBE": 0.0}, "atoms_near": "C -1.89 0.03 0.02; C 1.77 0.53 -0.56; C 1.79 -0.35 0.70; C -1.42 -0.97 1.03; Ta 0.34 2.33 -0.97; Ta 0.53 -1.90 1.72; C 0.21 -1.66 -2.10; Ta -1.70 0.40 -2.09; Ta 2.31 -1.57 -1.15; C -0.18 -0.58 -3.01; Ta 2.54 1.65 1.07; Ta -0.48 -3.14 -0.61; Ta -2.71 1.72 1.05"}, "moving_most_across_the_top": "the guest", "at_the_end": {"neighbours": {"C": {"count": 6, "shortest_Å": 1.96, "mean_Å": 2.07}, "Ta": {"count": 6, "shortest_Å": 2.61, "mean_Å": 2.8}}, "charge_e": 1.2, "volume_Å³": 8.4, "moment_μB": 0.0}, "jump_Å": 2.53, "neighbours_left_behind": 7, "other_atoms_that_moved_over_1_Å": [], "band": [[0.0, 0.0], [0.1, 0.11], [0.3, 0.4], [0.7, 0.73], [1.0, 1.04], [1.3, 1.61], [1.7, 2.26], [2.0, 1.81], [2.3, 0.83], [2.5, 0.41], [2.5, 0.3]], "other_bands'_tops_eV": ["2.26"], "moved_with_spin": true, "rise_in_the_cell's_pressure_from_start_to_top_GPa": 1.61}}], "run_times": ["a search for paths on the learned potential PET-MAD-S 1.6 (113 atoms): 3,813 s on 16 vCPUs (Intel Xeon).", "r²SCAN relaxations and elastic bands in our DFT code, for a guest in a void, 14 runs (113 atoms): 37 to 286 s each on one H100.", "searches for saddles and their ends with a learned potential, and not DFT, 6 runs (113 atoms): 23 to 92 s each on one shared H100.", "searches for lower electronic states, and single points in r²SCAN, PBEsol and RPBE, in our DFT code, 8 runs (112 to 113 atoms): 33 to 123 s each on one H100.", "r²SCAN relaxation of an element's crystal in our DFT code (1 atoms): 10 s on 8 vCPUs (AMD EPYC).", "PBEsol relaxation of an element's crystal in our DFT code (1 atoms): 8 s on 8 vCPUs (AMD EPYC).", "RPBE relaxation of an element's crystal in our DFT code (1 atoms): 8 s on 8 vCPUs (AMD EPYC).", "searches for lower electronic states, and single points in r²SCAN, PBEsol and RPBE, in our DFT code, 2 runs (112 atoms): 33 to 38 s each on one H200."]}